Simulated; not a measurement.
{"material": "Ru₂B₃ on 6H-SiC(0001)", "family": "contacts to silicon carbide", "design": {"semiconductor": "6H-SiC", "face": "(0001)", "contact": "Ru2B3"}, "name": "Ru₂B₃ on 6H-SiC(0001)", "semiconductor": "6H-SiC", "semiconductor_face": "(0001)", "contact": "Ru2B3", "contact_structure": "relaxed from COD 1510952", "contact_space_group": "P6_3/mmc", "spin": "none, so any magnetic order is left out", "terminating_element": null, "segregated_element": null, "method": "Periodic cells of alternating semiconductor and contact, each with two interfaces and its own orientation of the contact, which takes the strain. The learned potential PET-MAD chose each cell's endings and arrangement. Our DFT code then relaxed all but the semiconductor's middle in r²SCAN (PAW, 480 eV). A barrier joins r²SCAN's Fermi level to the bulk's HSE06 band edges through the electrostatic potential in that middle, with spin–orbit coupling in the valence edge. It is the named face's, and the interface energy is the mean of that face's and the opposite one's. The interface energy is against the bulk semiconductor and the strained contact, whose strain energy is the learned potential's, at the chemical potentials given, which are in the middle of any range that is left free, and against the pure element for any added atoms. That with no reservoir has each cell at the potentials that favour it least, of those that the two crystals allow. A relaxation has settled once its forces are under 0.12 eV/Å and the next step promises under 0.03 eV, or once they are under 0.35 eV/Å and two steps have gained under 0.03 eV.", "check_against_measurements": {"summary": "This method failed its comparison with measurements on such contacts. Against 8 published barriers of cleanly laid or reacted contacts on bare 6H-SiC, it was 0.39 eV off (root mean square), and 0.18 eV too high on average. Seven more, on oxygen-covered 3C-SiC, were 0.71 eV too low. Over all 15, the difference between two contacts was 0.51 eV off, which is worse than the 0.41 eV of predicting none, and had the right sign in only 12 of 23 pairs that differ by 0.2 eV or more. Most compounds, and interface energies, are unchecked. The calculated gaps are 0.11 to 0.14 eV under the measured ones in Hara's thesis (Kyoto University). So these values are this method's, and aren't known to be a real contact's.", "properties": {}}, "notes": ["with one cell, the barrier is that of the arrangement found, and another search could give a different one", "on this polar face the barrier is rough, as the potential's slope in the semiconductor's middle is followed in a straight line to the face", "every interface is clean and at 0 K; the search lets the outer 3 to 4 Å of each crystal mix, which for a reactive metal can take up most or all of the contact, as that may be only 11 Å thick", "the search is short and can miss the lowest arrangement, and the barriers have no image lowering or band bending", "the k-mesh is shifted to leave out the zone's centre, so states at a band's very edge aren't sampled; a negative barrier means that the Fermi level lies in the band, and its size is rough", "VASP supplied the band edges' small steps from the k-mesh to the true extrema, and the spin–orbit shift", "the search could add or remove outer atoms, so the element that meets the contact needn't be the one that usually ends this face"], "caution": "Some of these results are doubtful; see the notes after them.", "electron_barrier_eV": -0.23, "hole_barrier_eV": 3.14, "hse06_band_gap_eV": 2.91, "interface_energy_J_per_m2": 1.05, "interface_energy_with_no_reservoir_J_per_m2": 1.83, "values_are": "means over the cells", "cells_without_a_result": 0, "barrier_standard_error_eV": 0.27, "barrier_standard_error_is": "from the 0.27 eV by which such a contact's cells usually scatter", "chemical_potentials_against_the_elements_eV": {"Si": -0.36, "C": -0.36, "Ru": -0.45, "B": -0.3}, "cells": [{"contact_face": "(0001)", "contact_strains_percent": [5.7, 5.7], "area_angstrom2": 24.6, "formula": "C24B27Ru21Si27", "electron_barrier_eV": -0.23, "hole_barrier_eV": 3.14, "interface_energy_J_per_m2": 1.05, "rough_electron_barrier_at_the_opposite_face_eV": 0.85, "k_mesh": [6, 6, 1], "largest_force_eV_per_angstrom": 0.03, "relaxation_settled": true, "thickest_mixed_layer_angstrom": 0.0, "contact_atoms": 48, "contact_atoms_over_3.6_angstrom_from_the_semiconductors": 36, "structure_from_the_learned_potential": {"lattice_angstrom": [[0.0, 5.329, 0.0], [-4.615, -2.664, 0.0], [-1.537, 0.883, 42.316]], "species": ["Ru", "Ru", "Ru", "B", "B", "B", "Ru", "Ru", "Ru", "Si", "Si", "Si", "C", "C", "C", "Si", "Si", "Si", "C", "C", "C", "Si", "Si", "Si", "C", "C", "C", "Si", "Si", "Si", "C", "C", "C", "Si", "Si", "Si", "C", "C", "C", "Si", "Si", "Si", "C", "C", "C", "Si", "Si", "Si", "C", "C", "C", "Si", "Si", "Si", "C", "C", "C", "Si", "Si", "Si", "Ru", "Ru", "Ru", "B", "B", "B", "B", "B", "B", "Ru", "Ru", "Ru", "B", "B", "B", "Ru", "Ru", "Ru", "B", "B", "B", "B", "B", "B", "Ru", "Ru", "Ru", "B", "B", "B", "Ru", "Ru", "Ru", "B", "B", "B", "B", "B", "B"], "cartesian_positions_angstrom": [[-1.54, 0.887, -14.074], [-3.078, -1.778, -14.074], [-4.616, 0.887, -14.074], [-1.538, -0.886, -12.689], [-3.077, 1.778, -12.689], [-0.0, 1.778, -12.689], [-1.537, 0.888, -11.303], [-4.614, 0.888, -11.303], [-3.076, -1.777, -11.303], [-1.536, -0.889, -9.731], [-3.074, 1.776, -9.731], [0.003, 1.776, -9.731], [-3.077, 1.775, -7.867], [-1.539, -0.889, -7.867], [-4.616, -0.889, -7.867], [-4.616, -2.666, -7.229], [-1.539, 2.664, -7.229], [-3.078, -0.001, -7.229], [-3.078, -0.0, -5.348], [-0.001, -0.0, -5.348], [-1.54, 2.664, -5.348], [-0.001, 1.776, -4.711], [-1.539, 4.441, -4.711], [-3.078, 1.776, -4.711], [0.0, 1.776, -2.831], [-1.538, 4.441, -2.831], [-3.077, 1.776, -2.831], [-1.538, 0.888, -2.204], [-3.077, -1.776, -2.204], [0.0, 3.553, -2.204], [-1.538, 0.888, -0.317], [-3.077, -1.776, -0.317], [0.0, 3.553, -0.317], [-3.077, 0.0, 0.314], [0.0, 0.0, 0.314], [-1.538, 2.664, 0.314], [-3.077, 0.0, 2.206], [0.0, 0.0, 2.206], [-1.538, 2.664, 2.206], [-1.538, 0.888, 2.831], [-3.077, -1.776, 2.831], [0.0, 3.553, 2.831], [-1.539, 0.889, 4.728], [-3.076, -1.775, 4.728], [0.0, 3.553, 4.728], [-0.0, 1.776, 5.342], [-1.538, 4.441, 5.342], [-3.077, 1.777, 5.342], [-3.076, 1.777, 7.247], [-1.538, 4.442, 7.247], [-4.615, -0.887, 7.247], [-4.615, 2.665, 7.856], [-1.538, 2.666, 7.856], [-3.077, 0.001, 7.856], [-1.542, 2.665, 9.775], [-3.08, 0.001, 9.775], [-4.618, 2.665, 9.775], [-1.54, 4.442, 10.399], [-4.617, -0.887, 10.399], [-3.079, 1.777, 10.399], [-1.54, 2.662, 12.254], [-3.078, -0.003, 12.253], [-4.616, 2.662, 12.254], [-3.078, 1.773, 13.586], [-4.617, -0.891, 13.586], [-1.54, 4.438, 13.586], [-1.539, 2.659, 14.36], [-4.616, 2.659, 14.36], [-3.078, -0.006, 14.36], [-4.616, -0.894, 15.712], [-1.539, 4.434, 15.712], [-3.078, 1.77, 15.712], [-3.076, -0.004, 17.101], [-4.615, 2.66, 17.101], [-1.538, 2.66, 17.101], [-4.614, -0.894, 18.475], [-1.537, 4.435, 18.475], [-3.076, 1.771, 18.475], [-3.076, -0.004, 19.839], [-4.614, 2.661, 19.839], [-1.538, 2.661, 19.839], [-4.614, -0.891, 20.615], [-1.538, 4.438, 20.615], [-3.076, 1.773, 20.615], [-3.076, -0.004, 21.978], [-4.615, 2.66, 21.978], [-1.538, 2.66, 21.978], [-4.614, -0.892, 23.357], [-1.537, 4.437, 23.357], [-3.076, 1.773, 23.357], [-3.078, -0.005, 24.738], [-4.616, 2.66, 24.738], [-1.539, 2.66, 24.738], [-4.616, -0.893, 26.098], [-1.539, 4.436, 26.098], [-3.077, 1.771, 26.098], [-3.077, -0.006, 26.879], [-4.615, 2.658, 26.879], [-1.539, 2.658, 26.879]]}, "structure_relaxed_in_r2scan": {"lattice_angstrom": [[0.0, 5.329, 0.0], [-4.615, -2.664, 0.0], [-1.541, 0.888, 42.201]], "species": ["Ru", "Ru", "Ru", "B", "B", "B", "Ru", "Ru", "Ru", "Si", "Si", "Si", "C", "C", "C", "Si", "Si", "Si", "C", "C", "C", "Si", "Si", "Si", "C", "C", "C", "Si", "Si", "Si", "C", "C", "C", "Si", "Si", "Si", "C", "C", "C", "Si", "Si", "Si", "C", "C", "C", "Si", "Si", "Si", "C", "C", "C", "Si", "Si", "Si", "C", "C", "C", "Si", "Si", "Si", "Ru", "Ru", "Ru", "B", "B", "B", "B", "B", "B", "Ru", "Ru", "Ru", "B", "B", "B", "Ru", "Ru", "Ru", "B", "B", "B", "B", "B", "B", "Ru", "Ru", "Ru", "B", "B", "B", "Ru", "Ru", "Ru", "B", "B", "B", "B", "B", "B"], "cartesian_positions_angstrom": [[-1.539, 0.889, -14.053], [-3.077, -1.776, -14.053], [-4.616, 0.889, -14.053], [-1.541, -0.887, -12.676], [-3.079, 1.778, -12.676], [-0.002, 1.778, -12.676], [-1.54, 0.889, -11.297], [-4.616, 0.889, -11.297], [-3.078, -1.776, -11.297], [-1.539, -0.888, -9.75], [-3.077, 1.777, -9.75], [-0.001, 1.777, -9.75], [-3.078, 1.776, -7.864], [-1.539, -0.888, -7.864], [-4.616, -0.888, -7.864], [-4.616, -2.664, -7.243], [-1.539, 2.664, -7.243], [-3.077, -0.0, -7.243], [-3.077, 0.0, -5.344], [-0.0, -0.0, -5.344], [-1.539, 2.665, -5.344], [-0.0, 1.776, -4.724], [-1.539, 4.441, -4.724], [-3.077, 1.776, -4.724], [0.0, 1.776, -2.831], [-1.538, 4.441, -2.831], [-3.077, 1.776, -2.831], [-1.538, 0.888, -2.204], [-3.077, -1.776, -2.204], [0.0, 3.553, -2.204], [-1.538, 0.888, -0.317], [-3.077, -1.776, -0.317], [0.0, 3.553, -0.317], [-3.077, 0.0, 0.314], [0.0, 0.0, 0.314], [-1.538, 2.664, 0.314], [-3.077, 0.0, 2.206], [0.0, 0.0, 2.206], [-1.538, 2.664, 2.206], [-1.538, 0.888, 2.831], [-3.077, -1.776, 2.831], [0.0, 3.553, 2.831], [-1.538, 0.888, 4.73], [-3.076, -1.776, 4.73], [-0.0, 3.552, 4.73], [0.0, 1.776, 5.356], [-1.538, 4.441, 5.356], [-3.077, 1.776, 5.356], [-3.077, 1.776, 7.257], [-1.539, 4.44, 7.258], [-4.616, -0.889, 7.257], [-4.615, 2.663, 7.884], [-1.539, 2.664, 7.884], [-3.078, -0.001, 7.884], [-1.539, 2.664, 9.769], [-3.077, -0.0, 9.769], [-4.615, 2.664, 9.769], [-1.539, 4.441, 10.415], [-4.615, -0.888, 10.414], [-3.077, 1.776, 10.414], [-1.54, 2.665, 12.148], [-3.078, 0.0, 12.148], [-4.617, 2.665, 12.148], [-3.077, 1.776, 13.503], [-4.615, -0.889, 13.503], [-1.539, 4.44, 13.503], [-1.539, 2.664, 14.307], [-4.616, 2.664, 14.307], [-3.078, -0.0, 14.307], [-4.617, -0.888, 15.626], [-1.54, 4.441, 15.626], [-3.079, 1.776, 15.626], [-3.083, 0.002, 17.022], [-4.621, 2.667, 17.022], [-1.545, 2.667, 17.022], [-4.619, -0.887, 18.389], [-1.542, 4.442, 18.389], [-3.08, 1.777, 18.389], [-3.081, 0.001, 19.73], [-4.619, 2.665, 19.73], [-1.542, 2.665, 19.73], [-4.618, -0.888, 20.548], [-1.541, 4.441, 20.548], [-3.08, 1.776, 20.548], [-3.079, -0.001, 21.887], [-4.617, 2.664, 21.887], [-1.54, 2.664, 21.887], [-4.615, -0.89, 23.272], [-1.538, 4.439, 23.272], [-3.077, 1.774, 23.272], [-3.078, -0.001, 24.648], [-4.616, 2.663, 24.648], [-1.54, 2.663, 24.648], [-4.617, -0.889, 25.993], [-1.54, 4.44, 25.993], [-3.079, 1.776, 25.993], [-3.079, -0.001, 26.805], [-4.617, 2.664, 26.805], [-1.541, 2.664, 26.805]]}}], "notes_on_the_results": {"notes": ["at electron barriers under 0.04 eV the Fermi level is inside r²SCAN's own conduction band, whose electrons may hold the barrier up", "the search could add or remove atoms at the chemical potentials given, as if from a reservoir, and the interface energy includes what that gained; had the two crystals been their only source, with pure elements left over, the same cells would give 1.83 J/m², or less if those elements reacted in turn"]}, "run_times": ["structure search with the learned potential PET-MAD, 3 runs (99 to 234 atoms): 1,323 to 2,637 s each on 16 vCPUs (AMD EPYC).", "r²SCAN relaxation in our DFT code (99 atoms): 141 s on 16 vCPUs (AMD EPYC).", "r²SCAN single point in our DFT code (99 atoms): 188 s on 16 vCPUs (AMD EPYC)."]}